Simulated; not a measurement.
{"formula": "KBiCu2S3", "space_group": "P-1", "property": "orbital make-up of the electronic states", "method": {"name": "r²SCAN, with Löwdin's projections of the states", "program": "our DFT code", "known_error": "In our tests on 61 crystals, our DFT code and VASP agreed within 0.05 eV on a centre and 1 point on a share nine times in ten, but another choice of orbitals often changes a share by 10 to 60% of itself, and typically moves a centre by 0.1 eV, or by 0.3 for an early metal's d and 0.7 for a metal's p."}, "notes": ["Our DFT code projects the states on free atoms' orbitals, made orthogonal by Löwdin's method, and our own script averages over energy, so counts and shares are approximate.", "A shell's centre is the mean energy of the middle 80% of its filled states, over all its element's atoms, and its marks are the means around their 10% and 90% points. Its count includes its share of the bonds, so a formally empty shell has one too.", "Energies are from the valence-band top, and states are counted down to −12 eV, or −17 for K 3p, Bi 6s, Bi 6p and S 3p. A shell may have gaps between its marks, so its centre is a mean and needn't be a level. Weight in a distant band can pull a mark far out, and the centre too.", "The shares of the highest filled and the lowest empty state are means over any states that are degenerate with them. Those within 0.3 eV can differ, since a flatter band nearby can outweigh that state.", "The rest of the states lies in shells that aren't named, such as most elements' outer s, or in no orbital, as between the atoms. Most metals' empty p shells aren't projected on, so their neighbours' counts and shares take in part of that weight.", "These states are calculated without spin–orbit coupling, which would split Bi 6p.", "The remaining notes are on the crystal's structure and ground state.", "r²SCAN puts Cu's and Ag's filled d levels too high, so such a compound's gap is typically 0.6 to 1.1 eV too narrow, and can close.", "With spin–orbit coupling a gap in r²SCAN is usually too narrow, so it needn't be nearer the real one than the gap without."], "caution": "The crystal's structure or ground state is in some doubt; see the notes after the results.", "structure": {"cell": {"a": 6.469, "b": 9.231, "c": 10.506, "alpha": 89.94, "beta": 90.67, "gamma": 90.91}, "sites": [["K", "2i", 0.1971, 0.4237, 0.1351], ["K", "2i", 0.298, 0.5663, 0.6255], ["Bi", "2i", 0.0328, 0.8164, 0.3519], ["Bi", "2i", 0.4678, 0.96, 0.8476], ["Cu", "2i", 0.0081, 0.8704, 0.6731], ["Cu", "2i", 0.0773, 0.8383, 0.0418], ["Cu", "2i", 0.4226, 0.1613, 0.5338], ["Cu", "2i", 0.4769, 0.2786, 0.8649], ["S", "2i", 0.1282, 0.0687, 0.1382], ["S", "2i", 0.1344, 0.3163, 0.8423], ["S", "2i", 0.1569, 0.2967, 0.4477], ["S", "2i", 0.3394, 0.9273, 0.6158], ["S", "2i", 0.3463, 0.714, 0.9484], ["S", "2i", 0.385, 0.6874, 0.3298]], "relaxed_in": "r²SCAN", "starting_structure": "a calculated one from the Materials Project"}, "values": {"filled_shells": {"K 3p": {"electrons_per_atom": 6.0, "centre_eV": -14.4, "lower_mark_eV": -14.6, "upper_mark_eV": -14.1}, "Bi 6s": {"electrons_per_atom": 1.9, "centre_eV": -11.1, "lower_mark_eV": -14.6, "upper_mark_eV": -4.7}, "Bi 6p": {"electrons_per_atom": 2.4, "centre_eV": null, "lower_mark_eV": null, "upper_mark_eV": -1.4}, "Cu 3d": {"electrons_per_atom": 9.7, "centre_eV": -2.1, "lower_mark_eV": -3.9, "upper_mark_eV": -0.8}, "S 3p": {"electrons_per_atom": 4.9, "centre_eV": -3.55, "lower_mark_eV": -5.5, "upper_mark_eV": -0.8}}, "shares_within_0.3_eV_of_the_valence_band_top_percent": {"Cu 3d": 48, "S 3p": 45, "Bi 6p": 2, "the rest": 4}, "shares_within_0.3_eV_of_the_conduction_band_bottom_percent": {"Bi 6p": 39, "S 3p": 35, "Cu 3d": 10, "Bi 6s": 4, "the rest": 13}, "shares_of_the_highest_filled_state_percent": {"Cu 3d": 47, "S 3p": 46, "Bi 6p": 2, "the rest": 4}, "shares_of_the_lowest_empty_state_percent": {"Bi 6p": 39, "S 3p": 35, "Cu 3d": 9, "Bi 6s": 5, "the rest": 12}}, "ground_state": {"method": "r²SCAN", "program": "our DFT code", "energy_above_hull_meV_per_atom": 35, "magnetic_order": "none"}, "notes_on_the_results": {"notes": ["Part of Bi 6p lies far down, among the s bands, which pull its lower mark down to −11.4 eV, and can pull its centre too, which comes out at −4.69 eV, so neither is given as a value.", "The highest energy at which K 3p holds most of the states is −14.22 eV, with no empty range between that and the next filled states.", "The remaining notes are on the crystal's structure and ground state.", "The ground state's band edges weren't searched for again with spin–orbit coupling, so its gap with that may be too wide."]}, "run_times": {"this_property": ["Our DFT code, r²SCAN single point with density of states (28 atoms, 60 k-points, 324-point k-mesh for the density of states): 3.0 min on 16 vCPUs (AMD EPYC)."]}}